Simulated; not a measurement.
{"formula": "Ag6Se2S", "space_group": "P4_2/mnm", "property": "band gap", "method": {"name": "HSE06, without phonons or spin–orbit coupling, but for the values that name the coupling", "program": "dft", "known_error": "In our tests on 80 compounds of Cu or Ag, HSE06 missed the measured gap by 0.35 eV on average, and was usually too narrow."}, "notes": ["HSE06's band edges were sought on its k-mesh, at points where the ground state's bands lie at or near their edges, and where its own levels pointed to a narrower gap. So a place that symmetry doesn't fix is usually taken from those bands, and is only rough.", "Coordinates of k are in the reciprocal axes of the conventional cell."], "caution": "The crystal's structure or ground state is in some doubt; see the notes after the results.", "values": {"band_gap_eV": 0.9, "gap_type": "indirect", "valence_top_at": "A", "conduction_bottom_at": "Γ", "least_direct_gap_eV": 1.31, "least_direct_gap_at": "near k = (0.05, 0, 0)", "band_gap_with_spin_orbit_eV": 0.9}, "structure": {"cell": {"a": 5.789, "c": 12.507}, "sites": [["Ag", "4f", 0.3261, 0.3261, 0], ["Ag", "8j", 0.2684, 0.2684, 0.3795], ["Se", "4e", 0, 0, 0.2903], ["S", "2a", 0, 0, 0]], "relaxed_in": "r²SCAN", "starting_structure": "a calculated one from the Alexandria database"}, "ground_state": {"method": "r²SCAN", "program": "dft", "energy_above_hull_meV_per_atom": 92, "band_gap_eV": 0.42, "magnetic_order": "none"}, "notes_on_the_results": {"notes": ["Spin–orbit coupling doesn't change the gap in r²SCAN on this structure, and so is taken not to change HSE06's.", "The remaining notes are on the crystal's structure and ground state.", "Another structure of this formula, one from Alexandria in space group C2/c, lies 42 meV per atom below the crystal."]}, "run_times": {"this_property": ["HSE06 single point with band energies (18 atoms, 75 k-points, bands at 8 k-points): 35 s on 32 vCPUs (AMD EPYC).", "HSE06 single point (18 atoms, 75 k-points): 72 s on 16 vCPUs (Intel Xeon).", "r²SCAN+SOC single point with band energies (18 atoms, 75 k-points, with a search for the band edges over many further k-points): 29 s on 16 vCPUs (Intel Xeon).", "Together these used 46 vCPU-minutes.", "Of these, the runs added for a study of the band edges with spin–orbit coupling (methods run: r²SCAN+SOC) used 7.7 vCPU-minutes.", "A calculation may also rest on runs that weren't added for it."]}}